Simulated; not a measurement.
{"formula": "Zr2CoPd", "space_group": "Amm2", "property": "altermagnetism and spin splitting", "method": {"name": "r²SCAN", "program": "dft", "known_error": "Its classing of a given order agreed with a second analysis for all 137 antiferromagnets in our tests, so it is as sure as the calculated order and structure."}, "notes": ["The remaining notes are on the crystal's structure and ground state.", "r²SCAN puts the magnetic metals Cr, Fe and Co too low in energy beside many of their compounds, so one that has been made can seem unstable, most of all where that element is among its competing phases.", "r²SCAN can give a metal moments that are too large, or that the real one lacks, and can choose the wrong order."], "caution": "The crystal's structure or ground state is in some doubt; see the notes after the results.", "values": {"is_altermagnet": false, "largest_spin_moment_within_a_sphere_μB": 1.12}, "structure": {"cell": {"a": 4.293, "b": 3.291, "c": 10.059}, "sites": [["Zr", "2a", 0, 0, 0], ["Zr", "2b", 0.5, 0, 0.2845], ["Co", "2a", 0, 0, 0.7362], ["Pd", "2b", 0.5, 0, 0.56]], "relaxed_in": "r²SCAN", "starting_structure": "a guess, made by putting other elements into another crystal's structure, and relaxing or resizing it with learned potentials"}, "ground_state": {"method": "r²SCAN", "program": "dft", "energy_above_hull_meV_per_atom": 65, "magnetic_order": "antiferromagnetic"}, "notes_on_the_results": {"notes": ["In the calculated order, spins are parallel out to 3.29 Å, and opposed in half of the Co–Co pairs at 4.29 Å and in all at 5.29 Å. The real crystal's pattern can be another.", "It isn't an altermagnet, since a translation takes one spin's atoms to the other's, which makes the two spins' bands the same at every k-point. None of the orders that were searched is one.", "The remaining notes are on the crystal's structure and ground state.", "Another structure of this formula, one built by analogy with a form of Hf₂CoPd, in space group C2/m, lies 61 meV per atom below the crystal."]}}